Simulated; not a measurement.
{"formula": "HgCdAt4", "space_group": "P-4m2", "property": "refractive index and optical absorption", "method": {"name": "r²SCAN+rVV10 by independent particles, moved to HSE06's gap, without excitons, local fields, phonons or spin–orbit coupling", "program": "dft", "known_error": "In our test on PbTe, whose gap spin–orbit coupling nearly closes, this method falsely made it a solar cell of 28% efficiency."}, "notes": ["Local fields would lower the index and the absorption most for light polarised perpendicular to its layers. In our tests on four layered semiconductors, that index less the one within the layers was 0.2 to 0.6 too high, so a large birefringence may be half the real one, and a small one many times too small or of the wrong sign. If p, d or f levels of Hg and At form a band edge, spin–orbit coupling mixes them, which can shrink the spread between polarisations.", "The onsets share the error of HSE06's gap. We have no test against measurement on compounds of Po or At, and in our tests on 56 of Tl, Pb or Bi, HSE06 without spin–orbit coupling missed the measured gap by 0.5 eV on average, and was usually too wide.", "The remaining notes are on the crystal's structure and ground state.", "Nearly all the compounds of At from which the hull is built are copies of like elements' compounds, so a missing competing phase is likelier than usual.", "Spin–orbit coupling, left out unless a result names it, is strong in At. In our r²SCAN tests it raised four astatides' formation energies by 0.2 eV per At atom, lowered KAtF₄'s by as much, and narrowed the astatides' gaps by up to 0.9 eV.", "The ground state's two gaps alone don't show whether spin–orbit coupling has inverted the bands.", "Without spin–orbit coupling, a narrow gap in r²SCAN+rVV10 of a compound of Sb, Te, Hg or Tl can be too wide as well as too narrow.", "With spin–orbit coupling a gap in r²SCAN+rVV10 is usually too narrow, unless the bands are inverted, so it needn't be nearer the real one than the gap without."], "caution": "Some of these results are doubtful; see the notes after them.", "values": {"refractive_index_at_long_wavelengths": 2.47, "electronic_permittivity": 6.12, "refractive_index_at_589_nm": 2.81, "refractive_index_at_589_nm_by_polarisation": {"across c": 2.75, "along c": 2.94}, "birefringence_at_long_wavelengths": 0.048, "birefringence_at_589_nm": 0.188, "abbe_number": null, "onset_of_direct_absorption_at_1_per_μm_eV": 1.52, "onset_above_band_gap_eV": 0.05, "onset_of_direct_absorption_at_10_per_μm_eV": 2.65, "direct_absorption_at_589_nm_per_μm": 4.3, "efficiency_of_an_ideal_solar_cell_0.5_μm_thick_by_direct_absorption_percent": 29.3}, "structure": {"cell": {"a": 4.492, "c": 12.872}, "sites": [["Hg", "1a", 0, 0, 0], ["Cd", "1c", 0.5, 0.5, 0.5], ["At", "2g", 0, 0.5, 0.1433], ["At", "2g", 0, 0.5, 0.6418]], "relaxed_in": "r²SCAN+rVV10", "starting_structure": "a guess, made by putting other elements into another crystal's structure, with its cell estimated from like compounds, by learned potentials and a fit to DFT's volumes"}, "ground_state": {"method": "r²SCAN+rVV10", "program": "dft", "energy_above_hull_meV_per_atom": 13, "magnetic_order": "none"}, "notes_on_the_results": {"notes": ["Spin–orbit coupling takes much of HSE06's gap, so this spectrum, which lacks it, may be far from the real one.", "Every transition is moved up by 0.45 eV, which makes the least direct gap 1.48 eV, as in HSE06. That is also its band gap.", "The transition across r²SCAN+rVV10's least direct gap, at Γ, is allowed: its Kane energy 2|p|²/m is 3.87 eV, as a mean over polarisations (5.8 across c and 0.00 along c). That is summed over the 2 transitions within about 0.03 eV of the lowest.", "Some polarisation reaches 1 per μm at 1.50 eV, and at 1.98 eV all of them do, a spread of 0.48 eV. By axis, it is first reached at 1.50 eV across c and 1.98 eV along c.", "Up to 8 eV, the mean ε₂, smoothed by 0.1 eV, has peaks of 7.1 at 3.3 eV, 5.5 at 4.3 eV and 7.2 at 6.6 eV.", "Light of 589 nm lies above the direct gap, so the index there is the real part of a complex one, which we haven't tested and which can change fast with the wavelength. The mean index rises by 0.1622 from 656 to 486 nm, for an Abbe number of 11.2, which doesn't count, since the crystal absorbs at or near those wavelengths.", "Sunlight (AM1.5G) offers 29.7 mA/cm² above the band gap of 1.48 eV, of which a film 500 nm thick on a mirror, with no reflection at its front, absorbs 27.0. With only the radiative loss of a perfect absorber with that gap, a film's efficiency would be 29.3%.", "Spin–orbit coupling, which is left out, narrows the least direct gap by 0.92 eV, and may move the onsets by as much. The absorption at 589 nm could then be much stronger. A solar cell's efficiency could be far from this one.", "Spin–orbit coupling may invert these bands, which would make this spectrum's edge false."]}, "run_times": {"this_property": ["HSE06 single point with band energies (6 atoms, 72 k-points, bands at 2 k-points): 66 s on 16 vCPUs (Intel Xeon).", "r²SCAN+rVV10 single point with independent-particle optics, 2 runs (6 atoms, 100 k-points): 49 s (1 k-point for the optics, 12 empty bands) and 6.9 min (44 empty bands, k·p interpolation between the k-points) on 4 vCPUs (Intel Xeon).", "Together these used 48 vCPU-minutes."]}}